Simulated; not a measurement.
{"formula": "FeCo3", "space_group": "P2_1/m", "property": "orbital make-up of the electronic states", "method": {"name": "r²SCAN, with Löwdin's projections of the states", "program": "our DFT code", "known_error": "In our tests on 61 crystals, our DFT code and VASP agreed within 0.05 eV on a centre and 1 point on a share nine times in ten, but another choice of orbitals often changes a share by 10 to 60% of itself, and typically moves a centre by 0.1 eV, or by 0.3 for an early metal's d and 0.7 for a metal's p."}, "notes": ["Our DFT code projects the states on free atoms' orbitals, made orthogonal by Löwdin's method, and our own script averages over energy, so counts and shares are approximate.", "A shell's centre is the mean energy of the middle 80% of its filled states, over all its element's atoms, and its marks are the means around their 10% and 90% points. Its count includes its share of the bonds, so a formally empty shell has one too.", "Energies are from the Fermi level, and states are counted down to −12 eV. A shell may have gaps between its marks, so its centre is a mean and needn't be a level. Weight in a distant band can pull a mark far out, and the centre too.", "Densities of states are of both spins, and are converged to about 5%, except beside narrow peaks and in dips. Those at the Fermi level are averaged over about 0.1 eV, so beside a steep edge they take in its tail.", "The rest of the states lies in shells that aren't named, such as most elements' outer s, or in no orbital, as between the atoms. Most metals' empty p shells aren't projected on, so their neighbours' counts and shares take in part of that weight.", "The remaining notes are on the crystal's structure and ground state.", "r²SCAN puts the magnetic metals Cr, Fe and Co too low in energy beside many of their compounds, so one that has been made can seem unstable, most of all where that element is among its competing phases.", "r²SCAN can give a metal moments that are too large, or that the real one lacks, and can choose the wrong order."], "structure": {"cell": {"a": 4.673, "b": 3.982, "c": 4.884, "beta": 100.17}, "sites": [["Fe", "2e", 0.1295, 0.25, 0.4352], ["Co", "2e", 0.1264, 0.25, 0.9371], ["Co", "2e", 0.6243, 0.25, 0.6888], ["Co", "2e", 0.6293, 0.25, 0.1847]], "relaxed_in": "r²SCAN", "starting_structure": "a calculated one from the Alexandria database"}, "values": {"filled_shells": {"Fe 3d": {"electrons_per_atom": 6.7, "centre_eV": -3.14, "lower_mark_eV": -5.3, "upper_mark_eV": -1.4}, "Co 3d": {"electrons_per_atom": 7.7, "centre_eV": -3.22, "lower_mark_eV": -5.3, "upper_mark_eV": -1.4}}, "states_at_the_fermi_level_per_eV_per_atom": 0.76, "mean_states_per_eV_per_atom_in_ranges_from_the_fermi_level": {"−1.5 to 0 eV": 0.53, "−0.3 to 0 eV": 0.72, "0 to 0.3 eV": 0.88, "0 to 1.5 eV": 1.15}, "shares_at_the_fermi_level_percent": {"Co 3d": 73, "Fe 3d": 14, "the rest": 13}, "states_at_the_fermi_level_per_eV_per_atom_of_its_element": {"Fe 3d": 0.44, "Co 3d": 0.74}}, "ground_state": {"method": "r²SCAN", "program": "our DFT code", "energy_above_hull_meV_per_atom": 36, "magnetic_order": "ferromagnetic"}, "repeats": [{"of": "the analysis of the shells", "report": ["Our own script projected VASP's r²SCAN states of our DFT code's structure on free atoms' orbitals, made orthogonal by Löwdin's method, so counts and shares are approximate.", "Filled states per atom, of the shells that this analysis covers, with their centre, and in brackets their mean energies around the 10% and the 90% mark: Fe 3d, 6.7 electrons at −3.13 eV (−5.30 to −1.35); Co 3d, 7.7 electrons at −3.22 eV (−5.27 to −1.45).", "Energies are from the Fermi level, and states are counted down to −12 eV. A shell may have gaps between its marks, and a little weight in a distant band can pull either one far out."]}, {"of": "the analysis of the Fermi level", "report": ["Our own script projected VASP's r²SCAN states of our DFT code's structure on free atoms' orbitals, made orthogonal by Löwdin's method, so counts and shares are approximate.", "States at the Fermi level, per eV and per atom of each element: Fe 3d 0.432 and Co 3d 0.734. So the states there are 14% Fe 3d, 73% Co 3d and 13% in other orbitals.", "All the states, of both spins, per eV and atom: 0.756 at the Fermi level. Below it they average 0.723 over 0.3 eV and 0.527 over 1.5 eV, and above it 0.867 and 1.147.", "Within 1.5 eV of the Fermi level, and averaged over about 0.1 eV, that density is highest (1.32) at +0.70 eV. It is lowest (0.30) at −0.95 eV."]}], "notes_on_the_results": {"notes": ["Within 1.5 eV of the Fermi level the density of states, per eV and atom and averaged over about 0.1 eV, is highest (1.32) at +0.95 eV. Within 1.5 eV of the Fermi level it is lowest (0.30) at −0.95 eV."]}, "run_times": {"this_property": ["Our DFT code, r²SCAN single point with density of states (8 atoms, 576 k-points, 3,332-point k-mesh for the density of states, spin-polarised): 79 s on 16 vCPUs (AMD EPYC)."]}}